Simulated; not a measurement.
{"formula": "Ra2Sn", "space_group": "Fm-3m", "property": "refractive index and optical absorption", "method": {"name": "r²SCAN by independent particles, moved to HSE06's gap, without excitons, local fields, phonons or spin–orbit coupling", "program": "dft", "known_error": "In our tests on 54 crystals with direct gaps over 1.2 eV, it missed the refractive index measured below the gap by 3% on average, while Abbe numbers were about a quarter too high, and absorption near the edge was often only half the measured."}, "notes": ["The remaining notes are on the crystal's structure and ground state.", "Nearly all the compounds of Ra from which the hull is built are copies of like elements' compounds, so a missing competing phase is likelier than usual."], "caution": "Some of these results are doubtful; see the notes after them.", "structure": {"cell": {"a": 8.656}, "sites": [["Ra", "8c", 0.25, 0.25, 0.25], ["Sn", "4a", 0, 0, 0]], "relaxed_in": "r²SCAN", "starting_structure": "a guess, made by putting other elements into another crystal's structure, with its cell estimated from like compounds, by learned potentials and a fit to DFT's volumes"}, "values": {"refractive_index_at_long_wavelengths": 3.45, "electronic_permittivity": 11.9, "refractive_index_at_589_nm": 4.0, "abbe_number": null, "onset_of_direct_absorption_at_1_per_μm_eV": 0.58, "onset_above_band_gap_eV": 0.35, "onset_of_direct_absorption_at_10_per_μm_eV": 1.5, "direct_absorption_at_589_nm_per_μm": 36, "efficiency_of_an_ideal_solar_cell_0.5_μm_thick_by_direct_absorption_percent": 1.9}, "ground_state": {"method": "r²SCAN", "program": "dft", "energy_above_hull_meV_per_atom": 32, "magnetic_order": "none"}, "notes_on_the_results": {"notes": ["Every transition is moved up by 0.19 eV, which makes the least direct gap 0.52 eV, as in HSE06. The band gap in HSE06 is 0.22 eV, and without phonons nothing is absorbed between the two.", "The transition across r²SCAN's least direct gap, at X, is weak: its Kane energy 2|p|²/m is 0.04 eV, as a mean over polarisations. That is summed over the 2 transitions within about 0.03 eV of the lowest. The first transition at that point whose mean Kane energy is 1 eV or more lies 0.72 eV higher.", "Up to 8 eV, the mean ε₂, smoothed by 0.1 eV, has peaks of 2.7 at 0.8 eV, 18 at 2.7 eV and 10 at 3.5 eV.", "Light of 589 nm lies above the direct gap, so the index there is the real part of a complex one, which we haven't tested and which can change fast with the wavelength. The index doesn't rise from 656 nm to 486, where it is 4.02 and 3.61, so it has no Abbe number.", "Sunlight (AM1.5G) offers 69.0 mA/cm² above the band gap of 0.22 eV, of which a film 500 nm thick on a mirror, with no reflection at its front, absorbs 62.5 by direct transitions. With only the radiative loss of a perfect absorber with that gap, a film's efficiency would be 1.9%.", "Spin–orbit coupling, which is left out, narrows the least direct gap by 0.06 eV, and may move the onsets by as much.", "The onsets share the error of HSE06's gap. In our tests on 27 semiconductors to which it gave under 1 eV, HSE06 missed the measured gap by 0.2 eV on average.", "The remaining notes are on the crystal's structure and ground state.", "The crystal lies 32 meV per atom above another structure of this formula, one built by analogy with a form of Ba₂Sn, in space group Pnma.", "In r²SCAN, a gap as narrow as this crystal's is often half the real one, or less."]}, "run_times": {"this_property": ["HSE06 single point with band energies, 2 runs (3 atoms, 5×5×5 k-mesh): 12 s (bands at 3 k-points) and 13 s (bands at 2 k-points) on 16 vCPUs (AMD EPYC).", "r²SCAN single point with independent-particle optics, 2 runs (3 atoms, 6×6×6 k-mesh): 4 s (1 k-point for the optics, 16 empty bands) and 22 s (37 empty bands, k·p interpolation between the k-points) on 4 vCPUs (AMD EPYC).", "Together these used 8.4 vCPU-minutes."]}}